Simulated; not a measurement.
{"formula": "PrBe13", "space_group": "Fm-3c", "property": "optical response and colour of a metal", "method": {"name": "r²SCAN", "program": "our DFT code", "known_error": "In our tests on 21 metals, its reflectance near 633 nm missed the measured one by 4 percentage points in the median, but by 19 to 28 in copper, TiN and AuAl₂, and in an earlier test by 38 in VN."}, "notes": ["The spectrum is that of independent particles, without local fields or spin–orbit coupling. The free electrons' damping isn't calculated, but taken as 0.1 eV. The transitions between bands are smeared by 0.1 eV, and their lifetimes, which would smooth peaks and dips, are left out.", "A reflectance is a flat surface's at normal incidence, and the colour is that of its mirror reflection in daylight. They and ε are means over polarisations. The film is free-standing and has that mean ε, and the sunlight is AM1.5G. The sphere is far smaller than the wavelength, and a value for a range is a mean over photon energy. The dip is the lowest clear local minimum from 390 to 750 nm, and its place is only rough.", "The 4f electrons of Pr are held in the core, so every transition from or to them is missing.", "The lowest plasmon is taken as the first energy at which ε₁ rises through zero with an ε₂ under 2, or under 5 if that zero is sharp. The strongest peak of energy loss can lie far higher. Over 8 eV ε₁ often grazes zero, so the plasmon can be many eV wide, and another zero could have counted. Its energy hasn't been tested against measurement.", "The remaining notes are on the crystal's structure and ground state.", "Pr is calculated as trivalent, with its 4f electrons held in the core, so their moment and levels are left out. Its PAW file is pslibrary's, regenerated with an added f projector that was set by agreement with VASP."], "structure": {"cell": {"a": 10.345}, "sites": [["Pr", "8a", 0.25, 0.25, 0.25], ["Be", "8b", 0, 0, 0], ["Be", "96i", 0, 0.1122, 0.1754]], "relaxed_in": "r²SCAN", "starting_structure": "a calculated one from the Materials Project"}, "values": {"unscreened_plasma_energy_of_free_electrons_eV": 4.14, "lowest_plasmon_eV": 16.64, "interband_onset_eV": null, "reflectance_percent": {"450 nm": 42, "550 nm": 45, "633 nm": 46, "650 nm": 46}, "permittivity_at_633_nm": {"ε1": 3.1, "ε2": 15}, "dip_in_reflectance": {"wavelength_nm": 410, "reflectance_percent": 42}, "interband_ε2": {"0.5 eV": 56, "0.75 eV": 22, "1 eV": 19, "1.25 eV": 14, "1.5 eV": 13, "2 eV": 15, "3 eV": 13, "5 eV": 11}, "colour_CIELAB": {"L*": 73, "a*": 0, "b*": 3, "C*": 3}, "sunlight_absorbed_by_an_opaque_piece_percent": 46, "daylight_through_a_10_nm_film_percent": 30, "absorption_of_a_small_sphere_in_water_um2_per_um3": {"400 to 700 nm": 15, "700 to 1350 nm": 8.3}, "mean_interband_ε2_from_800_to_2500_nm": 20}, "ground_state": {"method": "r²SCAN", "program": "our DFT code", "energy_above_hull_meV_per_atom": 0, "magnetic_order_without_4f_moments": "none"}, "notes_on_the_results": {"notes": ["The mean ε₁ first rises through zero at 1.45 eV, but with an ε₂ of 14 that is too damped to count as a plasmon. The lowest zero that is sharp, or has little loss, is the plasmon at 16.64 eV.", "Up to 8 eV, the mean ε₂ of the transitions between bands has a local peak of 18 at 4.4 eV. It is already over 1 at 0.3 eV, the lowest energy that is looked at, so no onset is given. A clear window, in which it stays under 1 just above the plasmon, is looked for only where the plasmon lies under 5 eV.", "The absorption of a small sphere of it in water has no strong, clear peak between 0.5 and 5 eV, but rises to 50 μm² per μm³ by 5 eV. The sphere's plasmon needs ε₁ near −3.5 and a small ε₂."]}, "run_times": {"this_property": ["Our DFT code, r²SCAN single point with independent-particle optics (28 atoms, 6×6×6 k-mesh, 104 empty bands): 7.2 min on 4 vCPUs (AMD EPYC)."]}}